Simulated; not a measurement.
{"formula": "C17H13N", "space_group": "C2/c", "property": "electric field gradients and quadrupole couplings", "method": {"name": "r²SCAN+rVV10", "program": "dft", "known_error": "In our tests on 74 crystals, 83 quadrupole couplings of various elements lay typically 10% from the measured ones, and within 25% four times in five, though small ones can be far off."}, "notes": ["The gradients are for atoms at rest. Vzz is the tensor's principal value of largest size. A coupling is the size of eQVzz/h, for the isotope's tabulated quadrupole moment Q (Stone, IAEA, INDC(NDS)-0833, 2021). A site's number counts its element's sites in the structure's order.", "Our tests had no ²H, and no ¹⁴N in a molecule. Where water or a CH₃, NH₃ or NH₄ group turns, a measured coupling is an average, and can be far smaller.", "The remaining notes are on the crystal's structure and ground state.", "A measured crystal that otherwise matches it is reported with a distortion to a lower symmetry, which the calculated one lacks.", "In a crystal of molecules, the gap in r²SCAN+rVV10 was typically 35 to 45% narrower than by G₀W₀ in our tests."], "structure": {"cell": {"a": 26.669, "b": 6.418, "c": 7.01, "beta": 102.06}, "sites": [["C", "4e", 0, 0.1644, 0.25], ["C", "8f", 0.0427, 0.1627, 0.7509], ["C", "8f", 0.0455, 0.0549, 0.2551], ["C", "8f", 0.0949, 0.1595, 0.2605], ["C", "8f", 0.097, 0.3535, 0.1711], ["C", "8f", 0.141, 0.0643, 0.3516], ["C", "8f", 0.1438, 0.4481, 0.17], ["C", "8f", 0.1877, 0.1595, 0.3505], ["C", "8f", 0.1893, 0.3509, 0.2588], ["H", "4e", 0, 0.3338, 0.25], ["H", "8f", 0.0617, 0.4276, 0.0974], ["H", "8f", 0.0768, 0.2534, 0.7469], ["H", "8f", 0.1404, 0.0833, 0.9261], ["H", "8f", 0.1447, 0.4029, 0.598], ["H", "8f", 0.2229, 0.0842, 0.4234], ["H", "8f", 0.2258, 0.4246, 0.2572], ["N", "4e", 0, 0.7296, 0.25]], "relaxed_in": "r²SCAN+rVV10", "starting_structure": "a measured one from the Crystallography Open Database"}, "values": {"sites": {"C1": {"Vzz_1e21_V_per_m2": 3.49, "asymmetry": 0.06}, "C2": {"Vzz_1e21_V_per_m2": 2.8, "asymmetry": 0.52}, "C3": {"Vzz_1e21_V_per_m2": 2.66, "asymmetry": 0.36}, "C4": {"Vzz_1e21_V_per_m2": 2.71, "asymmetry": 0.37}, "C5": {"Vzz_1e21_V_per_m2": 2.96, "asymmetry": 0.12}, "C6": {"Vzz_1e21_V_per_m2": 2.92, "asymmetry": 0.11}, "C7": {"Vzz_1e21_V_per_m2": 3.13, "asymmetry": 0.05}, "C8": {"Vzz_1e21_V_per_m2": 2.92, "asymmetry": 0.18}, "C9": {"Vzz_1e21_V_per_m2": 2.89, "asymmetry": 0.19}, "H1": {"Vzz_1e21_V_per_m2": 2.64, "asymmetry": 0.06, "isotope": "2H", "quadrupole_coupling_size_MHz": 0.182, "highest_NQR_line_MHz": 0.14}, "H2": {"Vzz_1e21_V_per_m2": 2.81, "asymmetry": 0.07, "isotope": "2H", "quadrupole_coupling_size_MHz": 0.194, "highest_NQR_line_MHz": 0.149}, "H3": {"Vzz_1e21_V_per_m2": 2.81, "asymmetry": 0.08, "isotope": "2H", "quadrupole_coupling_size_MHz": 0.194, "highest_NQR_line_MHz": 0.15}, "H4": {"Vzz_1e21_V_per_m2": 2.84, "asymmetry": 0.07, "isotope": "2H", "quadrupole_coupling_size_MHz": 0.196, "highest_NQR_line_MHz": 0.151}, "H5": {"Vzz_1e21_V_per_m2": 2.84, "asymmetry": 0.06, "isotope": "2H", "quadrupole_coupling_size_MHz": 0.196, "highest_NQR_line_MHz": 0.15}, "H6": {"Vzz_1e21_V_per_m2": 2.9, "asymmetry": 0.05, "isotope": "2H", "quadrupole_coupling_size_MHz": 0.2, "highest_NQR_line_MHz": 0.153}, "H7": {"Vzz_1e21_V_per_m2": 2.9, "asymmetry": 0.06, "isotope": "2H", "quadrupole_coupling_size_MHz": 0.2, "highest_NQR_line_MHz": 0.153}, "N": {"Vzz_1e21_V_per_m2": -9.57, "asymmetry": 0.33, "Vzz_axis": "along b", "isotope": "14N", "quadrupole_coupling_size_MHz": 4.73, "highest_NQR_line_MHz": 3.94}}}, "ground_state": {"method": "r²SCAN+rVV10", "program": "dft", "energy_above_hull_meV_per_atom": 168, "magnetic_order": "none"}, "notes_on_the_results": {"notes": ["By Löwdin's projections, N's p orbital along the axis of Vzz holds 1.62 electrons, and the two across it 1.14 each on average. These counts move charge from anions to cations, so they compare only between sites with like neighbours, and to about 0.03 electron. In our tests such counts followed large changes of a gradient, but not always those of about 10%.", "The remaining notes are on the crystal's structure and ground state.", "Its volume ends 7% smaller than in the measured structure from which it began. The calculation leaves out thermal and zero-point expansion.", "The crystal's relaxation began in space group P-1 with 62 atoms in the primitive cell, and ended within 0.03 Å of the higher symmetry of space group C2/c."]}, "run_times": {"this_property": ["r²SCAN+rVV10 single point with electric field gradients (62 atoms, 90 k-points): 22 s on 16 vCPUs (AMD EPYC).", "r²SCAN+rVV10 single point (62 atoms, 90 k-points): 41 s on 16 vCPUs (AMD EPYC).", "Together these used 17 vCPU-minutes."]}}